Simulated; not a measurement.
{"formula": "Hf6Co16Si7", "space_group": "Fm-3m", "property": "Raman spectrum", "method": {"name": "harmonic modes at Γ, from force constants by displacements in r²SCAN", "program": "The DFT code, with our own scripts for the modes and their symmetries", "known_error": "In our tests on 8 metals, half of 23 measured Raman lines were met within 2.1%, but three were 13 to 15% off."}, "notes": ["The lines' areas aren't calculated.", "Scattering by magnons is left out.", "The k-points can move a metal's low modes far: in our tests a denser mesh raised one by half in one metal, and made a large imaginary one real in another.", "The values leave out spin–orbit coupling.", "The remaining notes are on the crystal's structure and ground state.", "r²SCAN can give a metal moments that are too large, or that the real one lacks, and can choose the wrong order."], "caution": "Some of these results are doubtful; see the notes after them.", "structure": {"cell": {"a": 11.3}, "sites": [["Hf", "24e", 0.293, 0, 0], ["Co", "32f", 0.1197, 0.1197, 0.1197], ["Co", "32f", 0.3272, 0.3272, 0.3272], ["Si", "4a", 0, 0, 0], ["Si", "24d", 0, 0.25, 0.25]], "relaxed_in": "r²SCAN", "starting_structure": "a calculated one from the Materials Project"}, "values": {"lines_allowed_by_symmetry": 11, "strongest_line_cm-1": null, "strongest_line_percent_of_area": null, "strongest_line_efficiency_1e-9_per_cm_per_sr": null, "total_efficiency_1e-9_per_cm_per_sr": null, "lines": [{"frequency_cm-1": 89, "symmetry": "Eg", "kinetic_energy_and_motion": "Hf 95%"}, {"frequency_cm-1": 140, "symmetry": "A1g", "kinetic_energy_and_motion": "Hf 100%"}, {"frequency_cm-1": 142, "symmetry": "T2g", "kinetic_energy_and_motion": "Hf 96%"}, {"frequency_cm-1": 189, "symmetry": "T2g", "kinetic_energy_and_motion": "Co 98%"}, {"frequency_cm-1": 210, "symmetry": "T2g", "kinetic_energy_and_motion": "Co 99%"}, {"frequency_cm-1": 221, "symmetry": "Eg", "kinetic_energy_and_motion": "Co 95%"}, {"frequency_cm-1": 233, "symmetry": "T2g", "kinetic_energy_and_motion": "Co 99%"}, {"frequency_cm-1": 294, "symmetry": "A1g", "kinetic_energy_and_motion": "Co 100%"}, {"frequency_cm-1": 305, "symmetry": "Eg", "kinetic_energy_and_motion": "Co 100%"}, {"frequency_cm-1": 310, "symmetry": "T2g", "kinetic_energy_and_motion": "Co 100%"}, {"frequency_cm-1": 311, "symmetry": "A1g", "kinetic_energy_and_motion": "Co 100%"}], "optical_modes_by_where_symmetry_allows_them": {"Raman": "3A1g + 3Eg + 5T2g", "infrared": "9T1u", "neither Raman nor infrared": "3A2u + 3Eu + 3T1g + 5T2u"}}, "ground_state": {"method": "r²SCAN", "program": "dft", "energy_above_hull_meV_per_atom": 0, "magnetic_order": "antiferromagnetic"}, "notes_on_the_results": {"notes": ["In r²SCAN the crystal has no gap, so any laser would be in resonance.", "A separate calculation of its harmonic spectrum, by frozen waves, found no imaginary mode at its own wavevectors."]}, "run_times": {"this_property": ["r²SCAN finite-difference Γ-point phonons with their ground state (29 atoms, 7×7×7 k-mesh, spin-polarised): 3.8 h on 16 vCPUs (Intel Xeon)."]}}